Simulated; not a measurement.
{"formula": "KPrP4O12", "space_group": "C2/c", "property": "orbital make-up of the electronic states", "method": {"name": "r²SCAN, with Löwdin's projections of the states", "program": "our DFT code", "known_error": "In our tests on 61 crystals, our DFT code and VASP agreed within 0.05 eV on a centre and 1 point on a share nine times in ten, but another choice of orbitals often changes a share by 10 to 60% of itself, and typically moves a centre by 0.1 eV, or by 0.3 for an early metal's d and 0.7 for a metal's p."}, "notes": ["Our DFT code projects the states on free atoms' orbitals, made orthogonal by Löwdin's method, and our own script averages over energy, so counts and shares are approximate.", "A shell's centre is the mean energy of the middle 80% of its filled states, over all its element's atoms, and its marks are the means around their 10% and 90% points. Its count includes its share of the bonds, so a formally empty shell has one too.", "Energies are from the valence-band top, and states are counted down to −12 eV, or −17 for K 3p. A shell may have gaps between its marks, so its centre is a mean and needn't be a level. Weight in a distant band can pull a mark far out, and the centre too.", "The shares of the highest filled and the lowest empty state are means over any states that are degenerate with them. Those within 0.3 eV can differ, since a flatter band nearby can outweigh that state.", "The d shell of Pr is wide enough to take in part of the neighbours' states, so its weight in the filled states can be too high.", "The remaining notes are on the crystal's structure and ground state.", "Pr is calculated as trivalent, with its 4f electrons held in the core, so their moment and levels are left out. Its PAW file is pslibrary's, regenerated with an added f projector that was set by agreement with VASP.", "Pr's filled 4f level can really lie above the anions' bands, and narrow the gap greatly.", "The gap in r²SCAN is usually too narrow, unless a real 4f level lies inside it."], "caution": "Some of these results are doubtful; see the notes after them.", "structure": {"cell": {"a": 7.928, "b": 12.493, "c": 10.704, "beta": 110.31}, "sites": [["K", "4e", 0, 0.1838, 0.25], ["Pr", "4e", 0, 0.8797, 0.25], ["P", "8f", 0.0412, 0.3293, 0.0016], ["P", "8f", 0.2156, 0.4779, 0.4414], ["O", "8f", 0.0619, 0.2458, 0.5941], ["O", "8f", 0.0705, 0.427, 0.9163], ["O", "8f", 0.0897, 0.375, 0.4248], ["O", "8f", 0.1562, 0.016, 0.4188], ["O", "8f", 0.208, 0.2976, 0.1123], ["O", "8f", 0.2182, 0.0231, 0.6719]], "relaxed_in": "r²SCAN", "starting_structure": "a calculated one from the Materials Project"}, "values": {"filled_shells": {"K 3p": {"electrons_per_atom": 6.0, "centre_eV": -11.12, "lower_mark_eV": -11.2, "upper_mark_eV": -11.0}, "Pr 5d": {"electrons_per_atom": 1.1, "centre_eV": -3.51, "lower_mark_eV": -5.7, "upper_mark_eV": -1.1}, "P 3p": {"electrons_per_atom": 1.1, "centre_eV": -5.68, "lower_mark_eV": -10.1, "upper_mark_eV": -1.9}, "O 2p": {"electrons_per_atom": 5.0, "centre_eV": -2.8, "lower_mark_eV": -7.0, "upper_mark_eV": -0.6}}, "shares_within_0.3_eV_of_the_valence_band_top_percent": {"O 2p": 97, "P 3p": 1, "the rest": 2}, "shares_within_0.3_eV_of_the_conduction_band_bottom_percent": {"Pr 5d": 42, "O 2p": 4, "P 3p": 2, "the rest": 52}, "shares_of_the_highest_filled_state_percent": {"O 2p": 97, "P 3p": 1, "the rest": 2}, "shares_of_the_lowest_empty_state_percent": {"O 2p": 3, "Pr 5d": 1, "the rest": 97}}, "ground_state": {"method": "r²SCAN", "program": "our DFT code", "energy_above_hull_meV_per_atom": 0, "magnetic_order_without_4f_moments": "none"}, "notes_on_the_results": {"notes": ["What a shell has below the lowest energy that is counted, as in the 2s bands of N, O and F, is left out, so its count can be short. That limit may run through a band here, so the marks and centres of P 3p may depend on it.", "The highest energy at which K 3p holds most of the states is −11.05 eV, with no empty range between that and the next filled states.", "The rest of the states lies in shells that aren't named, such as most elements' outer s, or in no orbital, as between the atoms. At the conduction-band bottom it is so large that the named shells are a poor description. Most metals' empty p shells aren't projected on, so their neighbours' counts and shares take in part of that weight."]}, "run_times": {"this_property": ["Our DFT code, r²SCAN single point with density of states (36 atoms, 48 k-points, 486-point k-mesh for the density of states): 93 s on 16 vCPUs (AMD EPYC)."]}}